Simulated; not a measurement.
{"formula": "Na2Cu(SeO4)2", "space_group": "P-1", "property": "effective masses", "method": {"name": "r²SCAN without spin–orbit coupling or phonons, as the bare bands' conductivity masses, averaged over each edge's carriers at 300 K", "program": "The DFT code and BoltzTraP2 26.3.1"}, "notes": ["A carrier's mass is the harmonic mean over directions.", "The distance to the next band is the least at one k-point, among the states within 0.1 eV of the edge.", "A density-of-states mass is that of one band with both spins which would hold as many carriers.", "The moments are held in their order, which a real crystal may have lost at 300 K. Another order, even of nearly the same energy, can halve or double a heavy mass.", "Values are capped at 50 mₑ. A heavier mass is only rough, and the interpolation's noise can make it far too light.", "Coordinates of k are in the reciprocal axes of the conventional cell.", "The remaining notes are on the crystal's structure and ground state.", "r²SCAN can choose the wrong magnetic order, or give one to a crystal that really has none."], "caution": "Some of these results are doubtful; see the notes after them.", "structure": {"cell": {"a": 4.846, "b": 5.91, "c": 7.144, "alpha": 73.47, "beta": 85.46, "gamma": 71.62}, "sites": [["Na", "2i", 0.2979, 0.2687, 0.3156], ["Cu", "1a", 0, 0, 0], ["Se", "2i", 0.3839, 0.3102, 0.7887], ["O", "2i", 0.2259, 0.6023, 0.6855], ["O", "2i", 0.2328, 0.2115, 0.0036], ["O", "2i", 0.278, 0.7062, 0.1588], ["O", "2i", 0.3771, 0.1311, 0.6541]], "relaxed_in": "r²SCAN", "starting_structure": "a calculated one from the Open Quantum Materials Database"}, "values": {"electron_mass_mₑ": 16, "electron_masses_by_direction_mₑ": {"at 8° from a": 7.0, "at 9° from the normal to the ac plane": 29, "at 6° from c": "over 50"}, "electron_density_of_states_mass_mₑ": 8.9, "effective_density_of_conduction_states_at_300_K_per_cm3": 6.7e+20, "conduction_bottom_at": "zone-boundary point k = (0.5, 0.5, 0)", "distance_to_the_next_conduction_band_of_its_spin_eV": 2.32, "distance_to_the_conduction_bottom_of_the_other_spin_eV": 1.64, "hole_mass_mₑ": 13, "hole_masses_by_direction_mₑ": {"at 7° from [110]": 6.9, "at 6° from [1−10]": 12, "at 3° from the normal to the ab plane": "over 50"}, "hole_density_of_states_mass_mₑ": 8.2, "effective_density_of_valence_states_at_300_K_per_cm3": 5.9e+20, "valence_top_at": "Γ", "distance_to_the_next_valence_band_of_its_spin_eV": 0.68, "distance_to_the_valence_top_of_the_other_spin_eV": 0.48}, "ground_state": {"method": "r²SCAN", "program": "dft", "energy_above_hull_meV_per_atom": 0, "magnetic_order": "ferromagnetic", "kind_of_order_is_decided_in_this_method": false}, "notes_on_the_results": {"notes": ["Electrons, whose edge lies at the zone-boundary point k = (0.5, 0.5, 0): 7.02 mₑ at 8° from a, 28.6 at 9° from the normal to the ac plane and 100 at 6° from c, with a harmonic mean of 16.0. Their density-of-states mass, that of one band with both spins which would hold as many carriers as all their valleys do, is 8.94 mₑ. At the edge's own wavevector, the next band of its spin lies 3.24 eV higher. Among the states within 0.1 eV of the edge, that vertical distance falls to about 2.32 eV. The other spin's edge lies about 1.64 eV higher.", "Holes, whose edge lies at Γ: 6.89 mₑ at 7° from [110], 12.3 at 6° from [1−10] and 97 at 3° from the normal to the ab plane, with a harmonic mean of 12.7. Their density-of-states mass, that of one band with both spins which would hold as many carriers as all their valleys do, is 8.23 mₑ. At the edge's own wavevector, the next band of its spin lies 0.73 eV lower. Among the states within 0.1 eV of the edge, that vertical distance falls to about 0.68 eV. The other spin's edge lies about 0.48 eV lower.", "HSE06 puts the valence top at zone-boundary point k = (0.5, 0, 0), so the holes' masses may differ from these.", "The gap of these bands, 1.84 eV, is well under HSE06's, 4.15, but HSE06 can overstate the gaps of such compounds, so either may be the nearer.", "The remaining notes are on the crystal's structure and ground state.", "The magnetic order is undecided, since the lowest states are too close to rank with confidence.", "The gap depends on the order: in r²SCAN and on the same k-points, another state, with opposed spins and no net moment, has a gap that is 0.07 eV wider.", "Without a U, the gap in r²SCAN of a compound with moments on an open d shell can be several times too narrow."], "on_the_method": {"known_error": "We have no test on magnets or on bands as narrow as its electrons' and holes', whose masses depend strongly on the functional, and whose real carriers often hop as small polarons."}}, "run_times": {"this_property": ["r²SCAN single point with band energies, 4 runs (13 atoms, 240 k-points, spin-polarised): from 24 s (bands at 158 k-points) to 53 s (bands at 183 k-points) on 16 vCPUs, summing to 2.7 min.", "BoltzTraP2, band interpolation and Boltzmann transport (13 atoms, 3 bands, 301 irreducible k-points): 5 s on 4 vCPUs (AMD EPYC).", "Together these used 43 vCPU-minutes."]}}